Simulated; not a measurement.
{"formula": "EuReH9", "space_group": "P6_3/mmc", "property": "magnetic ordering temperature, exchange couplings and magnons", "method": {"name": "r²SCAN+U (U = 5.4 eV on Eu) linear response, with a classical Monte Carlo", "program": "The DFT code and UppASD 6.0.2", "known_error": "It gave 0.5 to 2.9 times the measured one, and came within a quarter for none."}, "notes": ["These values belong to the calculated collinear order, which may well not be the real one, and another order would have others.", "The spins are turned slightly, with all the electrons free to relax, and the energy is mapped on E = −Σ J e·e over pairs of unit vectors, so a positive J favours parallel spins.", "The model leaves out anisotropy, which can hold a collinear order against a small gain.", "The Curie–Weiss temperature is much rougher than an ordering temperature, and can have the wrong sign where couplings compete.", "A coupling's neighbours are the number of such pairs that an atom of its first site has, on average.", "With the same couplings, quantum spins S would have mean-field and Curie–Weiss temperatures (S + 1)/S times as large as these classical ones.", "The model leaves out the spins' dipolar energy, which matters where they order at a few kelvin.", "With a U the couplings and magnons may still be too strong. Classical spins order too low, which can hide that in the temperature.", "The values leave out spin–orbit coupling.", "The remaining notes are on the crystal's structure and ground state.", "r²SCAN can make the volume of a compound of divalent Eu 5% too small.", "r²SCAN puts europium's filled 4f states too high, so the real gap may be much wider than r²SCAN's.", "With spin–orbit coupling a gap in r²SCAN is usually too narrow, so it needn't be nearer the real one than the gap without.", "r²SCAN can choose the wrong magnetic order, or give one to a crystal that really has none."], "caution": "Some of these results are doubtful; see the notes after them.", "structure": {"cell": {"a": 4.94, "c": 9.091}, "sites": [["Eu", "2a", 0, 0, 0], ["Re", "2c", "1/3", "2/3", 0.25], ["H", "6h", 0.1396, 0.2792, 0.25], ["H", "12k", 0.4745, 0.949, 0.1183]], "relaxed_in": "r²SCAN", "starting_structure": "a guess, made by putting other elements into another crystal's structure, and relaxing or resizing it with learned potentials"}, "values": {"curie_temperature_K": null, "mean_field_temperature_K": null, "curie_weiss_temperature_K": -5.9, "model_keeps_the_order": false, "magnon_bandwidth_meV": null, "mean_spins_with_what_they_induce_μB": {"Eu": 7.0}, "chief_couplings": [{"pair": "Eu–Eu", "distance_Å": 4.55, "neighbours": 2, "J_meV": -0.23}, {"pair": "Eu–Eu", "distance_Å": 4.94, "neighbours": 6, "J_meV": -0.03}, {"pair": "Eu–Eu", "distance_Å": 6.71, "neighbours": 12, "J_meV": -0.07}]}, "ground_state": {"method": "r²SCAN", "program": "dft", "energy_above_hull_meV_per_atom": 0, "magnetic_order": "ferromagnetic", "kind_of_order_is_decided_in_this_method": false}, "notes_on_the_results": {"notes": ["Europium's couplings are weak, so they can be sensitive to the PAW data, to the U, and to the orbitals on which that acts, which here are orthogonalised pseudo-atomic ones.", "In this calculation it is an insulator.", "All of one atom's couplings add up to: Eu −1.53 meV. The model fades them out between 7 and 14 Å, and each sum is of the faded ones, though the chief couplings are given whole.", "Cooled in UppASD, the model ends in another collinear order, 1.3 meV per spin below this order. In that state the Eu–Eu pairs at 4.55 Å that are parallel in this order have a mean cosine of −1.00, and the Eu–Eu pairs at 6.71 Å that are parallel in this order have a mean cosine of −1.00.", "In a classical Monte Carlo (UppASD) the cooled state orders at 3.4 K, against 4.3 K in mean field. Since that state isn't the collinear order that was calculated, neither of its temperatures is given as a value. Couplings from small turns may not hold so far from the calculated order, so they suggest only that turning some spins would lower it.", "The response is on a k-mesh of 144 points, with a smearing of 0.05 eV.", "The remaining notes are on the crystal's structure and ground state.", "The magnetic order is undecided, since the lowest states are too close to rank with confidence.", "The gap depends on the order: in r²SCAN and on the same k-points, another state, with opposed spins and no net moment, has a gap that is 0.13 eV wider."]}, "run_times": {"this_property": ["r²SCAN+U single point (22 atoms, 108 k-points, spin-polarised, light settings): 15 s on 4 vCPUs (Intel Xeon).", "r²SCAN+U single point with exchange couplings (22 atoms, 144 k-points, spin-polarised): 8.9 min on 4 vCPUs (Intel Xeon).", "UppASD, classical Heisenberg Monte Carlo temperature scan with the model's ground state (2 spins and 132 couplings per cell, supercells of some thousands of spins): 2.0 min on 2 vCPUs (AMD EPYC).", "Together these used 41 vCPU-minutes."]}}